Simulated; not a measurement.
{"material": "amorphous Si₆₇Zr₁₇Al₉Ca₇ oxynitride with 28% N", "nominal_atomic_percent": {"Al": 3.39, "Ca": 2.64, "N": 17.45, "O": 44.87, "Si": 25.25, "Zr": 6.41}, "how_its_cells_were_made": "The learned potential PET-MAD-S 1.6 cooled 6 melts of about 100 atoms (starting temperature 4000 to 4200 K) at 87 to 92 K/ps, with its pressure corrected to DFT's, to 45% of their starting temperature, and then to 300 K in a few ps. VASP, in r²SCAN+rVV10 without spin, then relaxed each glass's atoms and volume at 0 K. Springs kept the hot anions from pairing. So fast a quench leaves more disorder than a real glass has, and the composition may really crystallise or unmix.", "cell": "Number 4 of 6. One cell's values scatter about the glass's.", "atoms_in_the_cell": {"Al": 3, "Ca": 3, "N": 17, "O": 44, "Si": 25, "Zr": 6}, "structure": {"method": "A learned potential's quench, last relaxed in r²SCAN+rVV10 by our DFT code.", "cubic_cell_side_angstrom": 10.819, "positions_angstrom": {"Al": [[0.62, 2.82, 7.74], [4.98, 5.71, 4.43], [3.68, 4.75, 2.46]], "Ca": [[6.98, 2.91, 3.35], [5.72, 10.59, 8.52], [2.84, 2.63, 5.17]], "N": [[10.13, 8.41, 6.2], [4.44, 7.18, 5.4], [1.81, 1.48, 8.35], [5.93, 6.06, 10.65], [5.18, 3.4, 10.15], [2.4, 3.77, 10.3], [3.36, 1.28, 0.14], [7.82, 4.3, 6.95], [1.11, 7.67, 8.19], [3.19, 10.23, 8.83], [6.48, 1.46, 5.2], [5.38, 0.64, 2.55], [9.61, 5.93, 8.3], [1.26, 4.66, 7.9], [2.63, 5.74, 1.37], [7.98, 4.12, 9.85], [4.94, 7.75, 8.35]], "O": [[9.75, 3.06, 8.15], [0.33, 4.24, 1.31], [5.64, 9.44, 6.49], [6.52, 4.94, 4.69], [10.47, 10.07, 8.15], [8.06, 8.9, 8.52], [3.44, 5.93, 9.17], [10.21, 0.52, 4.31], [9.08, 3.82, 2.63], [10.24, 0.03, 1.75], [3.71, 3.58, 7.83], [1.68, 9.93, 6.63], [10.29, 2.0, 0.03], [6.81, 6.91, 6.53], [3.75, 0.77, 6.33], [7.62, 9.9, 1.7], [7.19, 7.4, 2.12], [3.69, 4.55, 4.2], [9.15, 10.55, 10.25], [5.71, 5.05, 8.23], [0.47, 3.04, 3.71], [7.67, 1.6, 1.24], [0.95, 9.45, 3.4], [4.64, 7.86, 1.15], [6.72, 9.22, 4.08], [2.93, 7.56, 3.05], [8.09, 0.55, 7.9], [2.34, 1.01, 3.76], [0.68, 2.2, 6.06], [9.3, 8.86, 3.32], [6.0, 2.22, 7.87], [2.31, 8.15, 0.25], [9.03, 2.61, 5.1], [3.12, 10.11, 1.91], [5.59, 10.72, 0.2], [8.86, 6.31, 5.32], [1.66, 7.44, 5.23], [3.98, 3.25, 1.75], [6.92, 4.1, 1.37], [0.05, 5.7, 3.49], [3.36, 9.52, 4.49], [0.74, 5.91, 10.19], [1.04, 10.73, 10.54], [5.16, 5.84, 2.6]], "Si": [[2.62, 0.26, 7.37], [4.25, 0.3, 1.27], [0.46, 6.06, 8.57], [8.96, 10.25, 8.68], [6.5, 4.41, 10.68], [2.3, 0.62, 9.77], [2.68, 4.46, 8.76], [1.52, 4.94, 0.4], [6.66, 0.35, 1.43], [0.5, 9.0, 7.25], [7.62, 8.8, 2.85], [3.09, 7.88, 4.63], [3.07, 7.38, 1.45], [5.39, 7.85, 6.68], [5.84, 6.79, 1.41], [10.5, 2.08, 4.8], [10.61, 4.25, 2.86], [2.42, 10.32, 3.37], [7.55, 5.45, 5.81], [8.8, 4.39, 8.35], [10.34, 10.22, 3.18], [5.11, 6.26, 9.13], [3.75, 2.94, 0.19], [5.23, 3.47, 8.44], [10.41, 0.42, 0.19]], "Zr": [[2.86, 8.2, 9.19], [8.72, 7.48, 7.28], [7.71, 2.13, 6.64], [8.84, 3.17, 0.7], [10.62, 7.39, 4.5], [5.41, 10.73, 4.79]]}}, "density": {"method": "The volume that VASP's r²SCAN+rVV10 gave after the learned potential's quench.", "known_error": "It was 4% from the measured density (root mean square) in 45 oxide glasses and dense films.", "g_per_cm3": 3.14}, "thermal_conductivity": {"method": "Calculated by the harmonic theory of Allen and Feldman, in r²SCAN+rVV10 without spin, by our plane-wave PAW DFT code. That relaxed the cell's atoms again at its volume, to 0.003 eV/Å, and found its force constants by perturbation theory, at 500 eV and Γ. They were interpolated to 4×4×4 wavevectors, with the long-ranged forces of the Born charges. A mode's diffusivity sums its couplings to the others by the heat flux, and we gave that sum's delta function a Gaussian's standard deviation of 1.5 meV, which is four spacings of the lower half of the modes. The modes have Bose–Einstein statistics, and the structure is frozen at every temperature. Anharmonicity, the long free paths of sound waves, any electrons' heat and a film's interfaces are left out.", "known_error": "It usually reads low, and it failed its check on films. For about 55 bulk oxide glasses at room temperature, it gave a median 0.8 of the measured value, and 0.65 to 1.1 for eight in ten. About a quarter of those were measured as diffusivities, which we multiplied by our own heat capacities. For 19 oxide and nitride films the median was 0.8 too, but that range was 0.5 to 1.6, and it predicted the changes between one laboratory's films no better than assuming none. In–Zn and In–Ga–Zn oxides read 0.45 to 0.75, and no oxide of Hf or Zr could be checked. Other temperatures are nearly unchecked, and the cold values can be much lower still, as Si₃N₄'s was at 100 K.", "at_300_k_w_per_m_k": 0.88, "along_x_y_and_z_at_300_k_w_per_m_k": [0.912, 0.858, 0.87], "by_temperature_w_per_m_k": {"100 K": 0.426, "150 K": 0.6, "200 K": 0.722, "250 K": 0.812, "300 K": 0.88, "400 K": 0.974, "500 K": 1.03, "600 K": 1.07}}, "dielectric_response": {"method": "Perturbation theory in r²SCAN+rVV10 by our DFT code, on a shifted 2×2×2 mesh, with the ions' part from the harmonic modes at Γ. One soft mode can dominate that part in a cell.", "known_error": "These weren't themselves checked against measurements. In 356 oxide cells both constants were a median 2% above those of a method in VASP, whose static constant erred by about 25% against measured oxides. That one was 1.6 to 1.8 times too high for five of nine films with much La or Zr, and only 0.4 to 0.6 of the four highest measured constants, those of Nb₂O₅, SrTa₂O₆, LaLuO₃ and a bismuth borate.", "electronic_dielectric_constant": 3.19, "static_dielectric_constant": 8.62, "mean_born_charges_e": {"Al": 2.69, "Ca": 2.5, "N": -2.35, "O": -1.93, "Si": 3.3, "Zr": 4.46}}, "run_times": ["r²SCAN+rVV10 relaxation, perturbation theory with a field and Allen–Feldman sums in our DFT code (98 atoms): 397 s on 16 vCPUs (AMD EPYC)."]}